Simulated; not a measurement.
{"formula": "Rb2HgAcF8", "space_group": "P-1", "property": "relaxed structure and formation energy", "method": {"name": "r²SCAN", "program": "dft", "known_error": "On oxides and halides in our tests, it missed measured formation enthalpies by 0.07 eV per atom and volumes by 1% on average."}, "notes": ["The values with spin–orbit coupling rest on a further run, with no atom moved and the spins started along c. All the others leave it out.", "The hull is built from a list of measured and predicted phases of these elements, in the same method. Most of those were relaxed by a learned potential and then loosely by DFT, which in a few left the potential's cell as it was.", "A label such as F1 counts that element's sites, in the structure's order.", "The formation energy is relative to bcc Rb, solid Hg, fcc Ac and F₂ molecules.", "Our list of phases has no other structure of this formula, so none was compared.", "Actinium has no stable isotope, so this crystal is radioactive.", "r²SCAN can choose the wrong magnetic order, or give one to a crystal that really has none."], "caution": "Some of these results are doubtful; see the notes after them.", "structure": {"cell": {"a": 4.224, "b": 6.479, "c": 8.208, "alpha": 86.42, "beta": 89.37, "gamma": 86.14}, "sites": [["Rb", "2i", 0.4994, 0.5001, 0.7612], ["Hg", "1a", 0, 0, 0], ["Ac", "1b", 0, 0, 0.5], ["F", "2i", 0.0333, 0.2287, 0.256], ["F", "2i", 0.0457, 0.1839, 0.7788], ["F", "2i", 0.4075, 0.8109, 0.9851], ["F", "2i", 0.4917, 0.2127, 0.5196]], "relaxed_in": "r²SCAN", "before_relaxation": {"source": "a calculated one from the Alexandria database", "space_group": "P-1", "cell": {"a": 4.275, "b": 6.556, "c": 8.393, "alpha": 86.11, "beta": 89.15, "gamma": 86.32}, "sites": [["Rb", "2i", 0.4997, 0.5011, 0.7572], ["Hg", "1a", 0, 0, 0], ["Ac", "1b", 0, 0, 0.5], ["F", "2i", 0.0305, 0.2309, 0.2653], ["F", "2i", 0.0462, 0.182, 0.777], ["F", "2i", 0.4052, 0.8058, 0.9841], ["F", "2i", 0.4953, 0.2088, 0.5233]]}}, "values": {"formation_energy_eV_per_atom": -2.92, "energy_above_hull_meV_per_atom": 59, "cohesive_energy_eV_per_atom": 3.96, "band_gap_eV": 0.92, "gap_is_direct": false, "least_direct_gap_eV": 1.21, "density_g_per_cm3": 5.57, "volume_Å3_per_atom": 18.64, "magnetic_order": "ferromagnetic", "kind_of_order_is_decided_in_this_method": false, "net_moment_μB_per_formula_unit": 1.0, "formation_energy_with_spin_orbit_eV_per_atom": -2.923, "band_gap_with_spin_orbit_eV": 0.87, "dimensions_of_bonding": 3, "is_polar": false, "nearest_neighbours_Å": {"Hg–F": 2.05, "Ac–F": 2.42, "Rb–F": 2.73}, "neighbours": {"Rb": "8 F at 2.73 to 2.98 Å [distorted RbF₈ cube]", "Hg": "6 F (2 at 2.05, 2 at 2.12 and 2 at 2.66 Å) [HgF₄ square, angles 81 to 99°; 2 more F at 2.87 Å]", "Ac": "8 F at 2.42 to 2.66 Å [AcF₈ cube]", "F1": "1 Ac at 2.42 Å, 1 Hg at 2.66 Å and 2 Rb at 2.73 and 2.76 Å", "F2": "1 Hg at 2.12 Å, 1 Ac at 2.66 Å and 2 Rb at 2.89 and 2.98 Å", "F3": "1 Hg at 2.05 Å and 2 Rb at 2.82 Å", "F4": "2 Ac at 2.48 and 2.58 Å and 2 Rb at 2.81 and 2.87 Å"}, "shortest_distances_of_other_pairs_Å": {"Rb–Rb": 3.92}, "lowest_mixture_of_other_formulas": [{"formula": "RbHgF4", "space_group": "C2/c", "share_of_atoms": 0.5, "formation_energy_eV_per_atom": -1.924, "structure_is_from": "Alexandria"}, {"formula": "RbAcF4", "space_group": "Pnma", "share_of_atoms": 0.5, "formation_energy_eV_per_atom": -4.036, "structure_is_by_analogy": true}], "energy_above_that_mixture_meV_per_atom": 59}, "notes_on_the_results": {"notes": ["DFT reaches this structure both by itself and after a learned potential has taken the relaxation's first steps. No distortion of lower symmetry was looked for, except any that an order of spins or orbitals brings, so the crystal may be unstable against one.", "The lowest orders that were compared lie within 1 meV per magnetic atom of each other, so in this method the crystal would order only below about 10 K, if at all, unless other pairs of spins couple more strongly.", "Through its 6 F, Hg shares edges with 2 Ac. Through its 8 F, Ac shares edges with 2 Hg and 2 Ac. That count leaves out Rb.", "The magnetic order is undecided, since the lowest states are too close to rank with confidence.", "The band gap runs from the top of the valence bands at the zone-boundary point k = (0, 0, 0.5) in the majority spin to the bottom of the conduction bands at the zone-boundary point k = (0.5, 0.5, 0) in the other. The least direct gap within one spin lies at the zone-boundary point k = (0.5, 0, 0.5). Here k is in the reciprocal axes of the conventional cell.", "At its size, the gap in r²SCAN is typically 20 to 40% too narrow, by our tests, and can be under half the real one."]}, "run_times": {"relaxation_and_ground_state": ["The learned potential PET-MAD, first guess at the structure, which DFT may not use (12 atoms): 14 s on 4 vCPUs (AMD EPYC).", "r²SCAN single point, 3 runs (12 atoms): from 29 s (60 k-points, light settings) to 70 s (48 k-points, spin-polarised) on 4 vCPUs (Intel Xeon), summing to 2.6 min.", "r²SCAN single point, 16 runs (spin-polarised): from 11 s (12 atoms, 64 k-points, light settings) to 66 s (24 atoms, 90 k-points) on 16 vCPUs (Intel Xeon), summing to 8.1 min.", "r²SCAN relaxation, 2 runs (12 atoms, spin-polarised): 48 s (48 k-points, 5 steps) and 5.0 min (168 k-points, 10 steps) on 16 vCPUs (Intel Xeon).", "r²SCAN single point with band energies, 3 runs (12 atoms, spin-polarised): from 12 s (60 k-points, bands at 18 k-points) to 95 s (180 k-points, bands at 320 k-points) on 16 vCPUs, summing to 2.6 min.", "r²SCAN+SOC single point with band energies (12 atoms, 60 k-points, bands at 18 k-points): 2.0 min on 16 vCPUs (Intel Xeon).", "Together these used 5.1 vCPU-hours."]}}